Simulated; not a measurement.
{"material": "amorphous SiO₂/largely crystalline HfO₂ with an oxide layer of 75% Ac and 25% Ga", "family": "dipole layers between amorphous silica and largely crystalline hafnia", "design": {"dopant": "Ac", "codopant": "Ga", "share": 25}, "added_cations_1e14_per_cm2": {"Ac": 5.44, "Ga": 1.81}, "method": "Learned potentials made this structure. NEP89 quenched the two films, and PET-MAD relaxed them, and then, with every mass set to 25 u, melted the middle of the stack at 5000 K, held it at 3200 K for 4.5 ps, cooled it to 1400 K in 9 ps and then to 100 K, and relaxed it. r²SCAN at 500 eV (PAW, Γ point, dipole correction) then relaxed it for up to 12 steps, towards 0.12 eV/Å. Atoms tagged 0 stayed where the potentials put them, and those tagged 2 moved as one body. The undoped stacks' and crystalline oxides' values were calculated beforehand in the DFT code, with the same PAW files. A threshold shift is the vacuum step of a blank, which is the same stack with a layer of HfO₂, less this stack's.", "check_against_measurements": "This method missed its check: for six elements, differences between mean shifts were 0.32 V off, where 0.25 was allowed and predicting no change gives 0.44. That supports a large change's direction, and not its size. The other quantities are unchecked. No measured shift was compared for Ac. No measured shift was compared for Ga.", "limits": "There is no silicon channel, gate metal or fixed charge, and the layer was put at the interface by hand. The potentials have no explicit long-range electrostatics. PET-MAD's energies favour large dipoles more than r²SCAN's do, so it probably exaggerates differences between layers. The slab's free faces can set its gap. The melt's height is fixed by an assumed volume for each oxide, which the added thickness mostly repeats.", "note": "This is one small glass. Its step scatters from glass to glass by 0.6 to 1.2 V, depending on the layer, so only the mean of many is a prediction. A state's shares are as the DFT code divides it among the atoms, and another division would give other shares.", "zero_of_the_shifts": "The blank only adds HfO₂ to HfO₂, which should shift nothing, yet its vacuum step lies 0.26 ± 0.05 V from that of the stack with no layer, for an unknown cause. So the zero of these shifts is unsure by about that much, and those from the blank were mostly more negative than the measured ones.", "threshold_shift_of_all_cells_V": {"mean": -0.491, "standard_error": 0.072, "cells": 126, "mean_from_the_stack_with_no_layer": -0.238}, "r2SCAN": {"vacuum_step_hafnia_less_silica_eV": -0.758, "slab_gap_eV": 3.914, "highest_filled_state_shares": {"Si": 0.0, "O": 0.95, "Hf": 0.04, "Ga": 0.0, "Ac": 0.0}, "lowest_empty_state_shares": {"Si": 0.02, "O": 0.57, "Hf": 0.06, "Ga": 0.27, "Ac": 0.08}, "threshold_shift_V": -0.635, "largest_force_left_eV_per_angstrom": 0.426, "dopants": {"Ac": {"effective_coordination_number": 5.46, "oxygen_bond_angstrom": 2.52, "share_of_its_oxygens_on_Si": 0.22, "share_of_its_oxygens_on_Hf": 0.7}, "Ga": {"effective_coordination_number": 3.95, "oxygen_bond_angstrom": 1.863, "share_of_its_oxygens_on_Si": 0.0, "share_of_its_oxygens_on_Hf": 0.75}}, "Si_O_Si_bridges": 45, "oxygens_on_one_Si": 6, "O_O_bonds": 0}, "structure_from_the_learned_potentials": {"cell_angstrom": [10.5, 10.5, 30.0], "elements": "Si O O O O O O O O O Si Si O Si O O O O O Si O O Si Si Si O O Si O O O O O Si Si Si Si O O O Si O Si O O Si O Si O O O O O O O Si Si O O Si O Si Si O O Si O O O O O Si Hf Hf O Hf Hf O O O Hf O Hf O O O O O O O O O O O Hf Hf O O O O O O O O O O O Hf O O O Hf O Hf Hf O Hf O O Hf O Hf Hf O O Hf O O Hf O O Hf Hf O Hf O O O Hf O Hf O O Hf O O Ga Ac O O O O Ac Ac Ac O O O O Ac O O Ac Ga", "tags": "01001000000011111010000110011010001111010101011010101011001001100001111011121212221222222221112211222112122112121211121212221112211121211112122111111111111111111111", "positions_angstrom": [[1.001, 0.464, 6.477], [0.781, 9.002, 10.055], [0.733, 9.462, 5.85], [10.414, 1.648, 6.136], [3.192, 9.175, 12.916], [9.079, 9.995, 8.814], [3.467, 5.588, 7.689], [7.79, 6.24, 5.489], [2.524, 7.428, 5.864], [0.857, 7.606, 7.802], [3.625, 1.691, 6.941], [9.263, 5.832, 6.072], [2.09, 2.224, 11.388], [4.582, 9.695, 12.228], [9.877, 2.748, 12.003], [7.598, 3.951, 12.381], [7.197, 6.499, 11.881], [1.061, 4.887, 8.039], [2.604, 6.734, 14.025], [0.24, 6.236, 8.432], [2.949, 3.075, 7.427], [9.174, 3.035, 8.169], [0.988, 7.881, 6.2], [8.205, 5.259, 11.559], [3.461, 3.055, 10.964], [4.939, 6.402, 5.541], [7.831, 2.153, 6.111], [0.624, 1.692, 11.776], [0.206, 6.5, 10.033], [4.55, 7.909, 7.621], [4.617, 2.086, 10.276], [6.599, 3.22, 8.169], [0.977, 0.293, 8.083], [2.572, 4.368, 8.302], [8.253, 2.548, 11.883], [0.1, 10.27, 9.333], [0.953, 7.654, 10.889], [7.523, 8.938, 10.674], [10.41, 6.859, 5.479], [7.167, 0.237, 14.968], [3.802, 6.824, 6.656], [7.845, 2.278, 10.343], [9.294, 2.764, 6.545], [8.113, 4.798, 9.973], [5.089, 1.95, 6.273], [6.488, 7.762, 11.194], [2.925, 4.108, 9.84], [7.906, 3.385, 9.146], [4.023, 3.806, 12.247], [3.947, 0.714, 8.174], [5.174, 0.427, 13.088], [9.305, 6.053, 7.696], [0.029, 0.81, 10.565], [6.349, 5.993, 7.651], [2.492, 7.223, 11.266], [6.383, 1.17, 13.9], [7.565, 9.588, 9.145], [6.233, 4.165, 5.714], [0.682, 8.053, 12.533], [6.339, 5.727, 6.044], [6.504, 0.295, 8.919], [4.935, 0.683, 9.48], [2.363, 7.756, 12.838], [2.498, 0.951, 6.029], [7.126, 8.416, 8.126], [6.422, 2.822, 6.582], [9.533, 4.225, 5.819], [9.573, 5.624, 12.26], [5.641, 7.222, 9.939], [5.944, 2.568, 14.552], [4.527, 10.065, 10.63], [5.906, 7.376, 8.356], [1.767, 2.916, 20.401], [8.784, 2.733, 20.29], [9.505, 2.917, 15.059], [8.832, 7.049, 24.092], [5.274, 8.19, 20.374], [1.828, 8.303, 22.508], [3.436, 6.883, 20.282], [1.832, 0.328, 22.702], [3.581, 9.715, 22.991], [5.331, 8.303, 22.51], [7.069, 5.59, 19.342], [0.084, 5.899, 24.515], [3.581, 3.092, 24.463], [8.831, 5.576, 22.706], [0.081, 8.339, 24.464], [5.33, 3.052, 22.506], [7.077, 3.091, 24.462], [7.08, 8.341, 24.467], [3.582, 0.652, 24.516], [7.69, 5.063, 15.752], [5.507, 4.102, 18.942], [8.552, 1.514, 18.551], [3.581, 4.464, 22.991], [0.081, 9.714, 22.994], [5.857, 1.331, 17.768], [5.42, 6.676, 18.743], [0.082, 3.09, 24.461], [7.08, 0.652, 24.521], [1.832, 3.054, 22.506], [7.018, 9.52, 20.845], [6.841, 1.768, 20.433], [3.582, 5.901, 24.519], [8.695, 6.681, 18.793], [8.83, 8.303, 22.51], [5.333, 0.328, 22.702], [1.932, 4.193, 16.823], [1.949, 8.836, 18.472], [5.33, 5.578, 22.703], [8.577, 7.598, 14.814], [7.081, 9.714, 22.996], [1.827, 4.413, 18.978], [1.833, 7.048, 24.09], [0.62, 1.9, 15.097], [0.277, 6.974, 20.147], [6.995, 0.185, 19.108], [8.83, 0.327, 22.707], [3.604, 9.385, 20.893], [5.332, 1.799, 24.09], [7.063, 7.021, 20.709], [8.831, 1.799, 24.091], [5.331, 7.049, 24.092], [7.08, 5.902, 24.516], [3.81, 3.302, 16.547], [3.904, 1.56, 17.528], [1.239, 2.266, 17.023], [0.082, 0.651, 24.517], [1.832, 1.8, 24.089], [5.432, 9.341, 18.717], [0.1, 9.426, 20.794], [1.879, 8.311, 20.376], [7.08, 4.465, 22.991], [10.445, 4.223, 20.756], [0.082, 4.464, 22.991], [2.882, 1.708, 19.26], [7.15, 4.273, 20.912], [3.323, 0.068, 16.482], [8.877, 8.164, 20.326], [1.834, 5.578, 22.7], [10.303, 5.409, 18.996], [3.577, 8.342, 24.461], [8.83, 3.053, 22.508], [3.836, 5.333, 19.1], [3.698, 3.979, 20.802], [10.286, 0.189, 15.755], [7.106, 6.724, 15.366], [3.926, 8.32, 16.915], [0.672, 0.946, 13.228], [5.592, 8.417, 12.362], [0.124, 1.773, 20.193], [8.623, 4.139, 18.794], [4.292, 4.664, 14.337], [0.268, 0.161, 18.294], [7.558, 2.772, 16.551], [3.158, 5.83, 17.253], [8.61, 9.42, 18.797], [0.235, 5.304, 17.006], [5.361, 6.924, 15.361], [9.987, 5.378, 14.53], [7.667, 1.327, 12.781], [1.641, 3.862, 14.84], [9.134, 9.721, 13.95], [5.552, 3.132, 20.607]]}, "structure_after_r2SCAN": {"cell_angstrom": [10.5, 10.5, 30.0], "elements": "Si O O O O O O O O O Si Si O Si O O O O O Si O O Si Si Si O O Si O O O O O Si Si Si Si O O O Si O Si O O Si O Si O O O O O O O Si Si O O Si O Si Si O O Si O O O O O Si Hf Hf O Hf Hf O O O Hf O Hf O O O O O O O O O O O Hf Hf O O O O O O O O O O O Hf O O O Hf O Hf Hf O Hf O O Hf O Hf Hf O O Hf O O Hf O O Hf Hf O Hf O O O Hf O Hf O O Hf O O Ga Ac O O O O Ac Ac Ac O O O O Ac O O Ac Ga", "tags": "01001000000011111010000110011010001111010101011010101011001001100001111011121212221222222221112211222112122112121211121212221112211121211112122111111111111111111111", "positions_angstrom": [[1.001, 0.464, 6.477], [0.727, 9.019, 10.096], [0.733, 9.462, 5.85], [10.414, 1.648, 6.136], [3.164, 9.225, 12.8], [9.079, 9.995, 8.814], [3.467, 5.588, 7.689], [7.79, 6.24, 5.489], [2.524, 7.428, 5.864], [0.857, 7.606, 7.802], [3.625, 1.691, 6.941], [9.263, 5.832, 6.072], [2.154, 2.16, 11.378], [4.562, 9.677, 12.127], [9.989, 2.73, 12.049], [7.717, 3.902, 12.405], [7.206, 6.478, 11.856], [1.061, 4.887, 8.039], [2.669, 6.875, 14.094], [0.24, 6.236, 8.432], [2.949, 3.075, 7.427], [9.174, 3.035, 8.169], [0.988, 7.881, 6.2], [8.242, 5.249, 11.557], [3.487, 3.027, 10.94], [4.939, 6.402, 5.541], [7.831, 2.153, 6.111], [0.679, 1.616, 11.71], [0.221, 6.501, 10.022], [4.55, 7.909, 7.621], [4.646, 2.069, 10.242], [6.599, 3.22, 8.169], [0.977, 0.293, 8.083], [2.572, 4.368, 8.302], [8.367, 2.488, 11.871], [0.095, 10.281, 9.322], [0.971, 7.646, 10.891], [7.516, 8.898, 10.657], [10.41, 6.859, 5.479], [7.21, -0.196, 14.652], [3.802, 6.824, 6.656], [7.914, 2.282, 10.33], [9.294, 2.764, 6.545], [8.105, 4.798, 9.97], [5.089, 1.95, 6.273], [6.471, 7.72, 11.17], [2.916, 4.085, 9.83], [7.906, 3.385, 9.146], [4.104, 3.787, 12.178], [3.947, 0.714, 8.174], [5.21, 0.428, 12.903], [9.305, 6.053, 7.696], [0.029, 0.948, 10.402], [6.349, 5.993, 7.651], [2.511, 7.225, 11.258], [6.556, 0.914, 13.697], [7.565, 9.588, 9.145], [6.233, 4.165, 5.714], [0.698, 8.013, 12.521], [6.339, 5.727, 6.044], [6.504, 0.295, 8.919], [4.94, 0.669, 9.461], [2.386, 7.778, 12.835], [2.498, 0.951, 6.029], [7.126, 8.416, 8.126], [6.422, 2.822, 6.582], [9.533, 4.225, 5.819], [9.594, 5.675, 12.246], [5.619, 7.184, 9.923], [6.229, 2.292, 14.45], [4.509, 10.003, 10.528], [5.906, 7.376, 8.356], [2.046, 2.099, 20.075], [9.079, 1.887, 19.986], [9.484, 2.517, 14.956], [9.144, 6.186, 23.746], [5.543, 7.293, 19.986], [2.141, 7.44, 22.161], [3.707, 6.019, 19.854], [2.144, -0.535, 22.356], [3.893, 8.852, 22.645], [5.643, 7.44, 22.163], [7.418, 4.771, 18.828], [0.396, 5.036, 24.169], [3.893, 2.229, 24.116], [9.144, 4.713, 22.36], [0.393, 7.476, 24.118], [5.642, 2.189, 22.16], [7.389, 2.228, 24.116], [7.393, 7.478, 24.121], [3.895, -0.211, 24.17], [7.537, 4.614, 16.594], [5.856, 3.217, 18.536], [8.784, 0.68, 18.271], [3.894, 3.601, 22.645], [0.393, 8.851, 22.648], [6.034, 0.447, 17.514], [5.697, 5.819, 18.361], [0.394, 2.228, 24.114], [7.392, -0.211, 24.174], [2.144, 2.191, 22.16], [7.334, 8.685, 20.529], [7.116, 0.934, 20.132], [3.894, 5.038, 24.172], [9.093, 5.89, 18.514], [9.142, 7.44, 22.163], [5.645, -0.536, 22.356], [2.136, 3.407, 16.532], [2.106, 7.929, 18.133], [5.642, 4.715, 22.356], [8.749, 6.916, 14.981], [7.393, 8.851, 22.65], [2.144, 3.621, 18.66], [2.145, 6.185, 23.743], [0.528, 1.362, 14.887], [0.586, 6.111, 19.99], [7.246, -0.685, 18.813], [9.142, -0.536, 22.36], [3.899, 8.516, 20.556], [5.644, 0.936, 23.743], [7.347, 6.2, 20.257], [9.143, 0.936, 23.745], [5.643, 6.186, 23.746], [7.392, 5.039, 24.17], [3.99, 2.463, 16.343], [4.094, 0.705, 17.248], [1.302, 1.572, 16.755], [0.394, -0.212, 24.17], [2.144, 0.938, 23.743], [5.721, 8.464, 18.383], [0.4, 8.609, 20.45], [2.166, 7.457, 20.042], [7.392, 3.602, 22.645], [10.802, 3.382, 20.481], [0.394, 3.601, 22.644], [3.063, 0.826, 18.94], [7.448, 3.471, 20.536], [3.299, -0.67, 16.195], [9.161, 7.349, 19.987], [2.146, 4.716, 22.353], [10.653, 4.622, 18.763], [3.889, 7.479, 24.115], [9.142, 2.19, 22.161], [4.183, 4.47, 18.667], [4.041, 3.132, 20.424], [10.208, -0.361, 15.478], [7.294, 6.191, 15.721], [3.905, 7.547, 16.476], [0.674, 0.629, 12.984], [5.563, 8.395, 12.31], [0.408, 0.97, 19.844], [9.038, 3.302, 18.525], [4.693, 4.154, 14.384], [0.52, -0.632, 17.957], [7.649, 2.081, 16.56], [3.512, 4.98, 16.786], [8.859, 8.581, 18.443], [0.582, 4.692, 16.77], [5.663, 6.378, 15.044], [10.162, 4.827, 14.432], [7.797, 1.171, 12.61], [1.67, 3.217, 14.589], [9.08, 8.999, 13.798], [5.881, 2.332, 20.255]]}, "run_times": ["melt and quench of 2 cells with the learned potential PET-MAD, 64 runs (164 atoms): 3,773 to 7,438 s each on 4 vCPUs (AMD EPYC).", "r²SCAN relaxation, 128 runs (164 atoms): 340 to 8,489 s each on 16 vCPUs (AMD EPYC, Intel Xeon).", "HSE06 single point, 4 runs (164 atoms): 819 to 1,460 s each on 16 vCPUs (AMD EPYC)."]}